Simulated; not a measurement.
{"formula": "Bi2OS2", "space_group": "Ibam", "property": "electric field gradients and quadrupole couplings", "method": {"name": "r²SCAN+rVV10", "program": "dft", "known_error": "In our tests on 74 crystals, 83 quadrupole couplings of various elements lay typically 10% from the measured ones, and within 25% four times in five, though small ones can be far off."}, "notes": ["The gradients are for atoms at rest. Vzz is the tensor's principal value of largest size. A coupling is the size of eQVzz/h, for the isotope's tabulated quadrupole moment Q (Stone, IAEA, INDC(NDS)-0833, 2021, and for Bi arXiv:2503.19488). The gradients are calculated with harder PAW data than usual, which can change the gradients at elements other than Bi by about a tenth.", "Spin–orbit coupling is left out, which can move the gradients at and beside Bi. In our tests it moved some heavy elements' by next to nothing, and Bi's in Bi₂Se₃ by over half.", "The remaining notes are on the crystal's structure and ground state.", "Without spin–orbit coupling, the gap in r²SCAN+rVV10 of a compound of Pb, Bi or Po can be far wider than the real one, as it is in PbTe and Bi₂Te₃.", "With spin–orbit coupling a gap in r²SCAN+rVV10 is usually too narrow, so it needn't be nearer the real one than the gap without."], "caution": "Some of these results are doubtful; see the notes after them.", "values": {"sites": {"Bi": {"Vzz_1e21_V_per_m2": -28.0, "asymmetry": 0.11, "Vzz_axis": "at 70° to its shortest bond (to O)", "isotope": "209Bi", "quadrupole_coupling_size_MHz": 285, "highest_NQR_line_MHz": 47.5}, "O": {"Vzz_1e21_V_per_m2": 1.6, "asymmetry": 0.96, "isotope": "17O", "quadrupole_coupling_size_MHz": 0.993, "highest_NQR_line_MHz": 0.264}, "S": {"Vzz_1e21_V_per_m2": 7.02, "asymmetry": 0.66, "isotope": "33S", "quadrupole_coupling_size_MHz": 11.8, "highest_NQR_line_MHz": 6.3}}}, "structure": {"cell": {"a": 6.828, "b": 11.128, "c": 5.698}, "sites": [["Bi", "8j", 0.2225, 0.0954, 0], ["O", "4a", 0, 0, 0.25], ["S", "8j", 0.1516, 0.3691, 0]], "relaxed_in": "r²SCAN+rVV10", "starting_structure": "a calculated one from the Alexandria database"}, "ground_state": {"method": "r²SCAN+rVV10", "program": "dft", "energy_above_hull_meV_per_atom": 78, "magnetic_order": "none"}, "notes_on_the_results": {"notes": ["Among the atoms of Bi, Vzz lies along 2 different directions.", "By Löwdin's projections, Bi's p orbital along the axis of Vzz holds 0.72 electrons, and the two across it 0.62 each on average. These counts move charge from anions to cations, so they compare only between sites with like neighbours, and to about 0.03 electron. In our tests an imbalance of under 0.2 electron followed the gradient poorly.", "Where the asymmetry is near 1, Vzz's sign and axis say little.", "The remaining notes are on the crystal's structure and ground state.", "The crystal lies 78 meV per atom above another structure of this formula, one from the Materials Project in space group P4/nmm."]}, "run_times": {"this_property": ["r²SCAN+rVV10 single point with electric field gradients (10 atoms, 200 k-points, 800 eV cutoff): 42 s on 4 vCPUs (AMD EPYC).", "r²SCAN+rVV10 single point (10 atoms, 200 k-points): 21 s on 4 vCPUs (AMD EPYC).", "Together these used 4.2 vCPU-minutes."]}}